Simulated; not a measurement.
{"formula": "InSbSe3", "space_group": "Pnma", "property": "core-level binding energy in X-ray photoemission", "of": {"line": "In 3d5/2"}, "method": {"name": "HSE06 without the valence electrons' spin–orbit coupling, with a core electron taken out of one atom in a supercell of 60 atoms, and the valence electrons relaxed (ΔSCF)", "program": "dft", "known_error": "In our tests without moments, this calculation in HSE06 put 15 measured lines of elements past Ti too low by 0.4 to 2.8 eV, so only differences between one element's crystals should be set against measurements."}, "notes": ["The hole leaves the supercell charged. The DFT code adds 0.16 eV for its periodic images, with the electrons' permittivity of 9.6 to 12.1 that it gives in r²SCAN.", "Counted from the valence band's top, an energy tells as much of that top as of the atom's charge, and a spectrum that is counted from the Fermi level would lie higher.", "The energies are the calculation's own, with no measured line to set their scale. In the supercell, the DFT code's search for a lower state of the electrons was off. Satellites, vibrations and surfaces are left out.", "The remaining notes are on the crystal's structure and ground state.", "The gap in r²SCAN+rVV10 is typically 20 to 30% too narrow, by our tests."], "structure": {"cell": {"a": 9.744, "b": 4, "c": 13.904}, "sites": [["In", "4c", 0.1481, 0.25, 0.0454], ["Sb", "4c", 0.0288, 0.25, 0.6429], ["Se", "4c", 0.0048, 0.25, 0.8811], ["Se", "4c", 0.161, 0.25, 0.4771], ["Se", "4c", 0.3065, 0.25, 0.2069]], "relaxed_in": "r²SCAN+rVV10", "starting_structure": "a calculated one from the Materials Project"}, "values": {"binding_energy_from_the_valence_band_top_eV": 440.92, "counted_from": "the valence band's top"}, "ground_state": {"method": "r²SCAN+rVV10", "program": "dft", "energy_above_hull_meV_per_atom": 0, "magnetic_order": "none"}, "notes_on_the_results": {"notes": ["The same calculation in plain r²SCAN gives 443.51 eV. Part of that difference is the core's own, and alike in all of the element's crystals."]}, "run_times": {"this_property": ["HSE06 single point (20 atoms, 24 k-points): 35 s on 16 vCPUs (AMD EPYC).", "r²SCAN DFPT permittivity and Born charges with their ground state (20 atoms, 63 k-points, further k-points of its own for the field's response): 3.2 min on 16 vCPUs (Intel Xeon).", "pydefect, image-charge correction: 2 s on 4 vCPUs (AMD EPYC).", "HSE06 ΔSCF core-level binding energy from a ground state and a spin-polarised core-hole run (60 atoms, 8 k-points): 1.8 h on 32 vCPUs (Intel Xeon).", "r²SCAN+rVV10 single point (20 atoms, 24 k-points): 19 s on 4 vCPUs (Intel Xeon).", "r²SCAN single point (20 atoms, 24 k-points): 26 s on 4 vCPUs (Intel Xeon).", "r²SCAN ΔSCF core-level binding energy from a ground state and a spin-polarised core-hole run (60 atoms, 8 k-points): 4.2 min on 16 vCPUs (Intel Xeon).", "Together these used 58 vCPU-hours."]}}